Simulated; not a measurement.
{"formula": "CaFeV(P2O7)2", "space_group": "P1", "property": "magnetic ordering temperature, exchange couplings and magnons", "method": {"name": "r²SCAN+U (U = 2.5 eV on Fe and 1 eV on V) fit to collinear orders' energies, with a classical Monte Carlo", "program": "The DFT code and UppASD 6.0.2", "known_error": "On oxides and fluorides with a U it was mostly too low, and came within a quarter of the measured ordering temperature for 7 of 9 in our first test but only 1 of 11 in a second, where it gave 0.1 to 2 times the measured one, and it was far too high for a ferromagnetic iodide."}, "notes": ["These values belong to the calculated collinear order, which may well not be the real one, and another order would have others.", "The couplings are from the energies of collinear orders, with the relaxed crystal held. 27 runs were made, in cells of up to 42 atoms. The k-meshes have 20 to 45 points.", "In a ferrimagnet the Curie–Weiss temperature describes only the susceptibility far above the transition, and says little about the transition itself.", "The Curie–Weiss temperature is much rougher than an ordering temperature, and can have the wrong sign where couplings compete.", "A coupling's neighbours are the number of such pairs that an atom of its first site has, on average.", "With a U the couplings and magnons may still be too strong. Classical spins order too low, which can hide that in the temperature.", "The remaining notes are on the crystal's structure and ground state.", "In our tests on oxides, the gap in r²SCAN with a U missed measured ones by 0.5 eV on average, and was about as often too wide as too narrow.", "r²SCAN+U can choose the wrong magnetic order, or give one to a crystal that really has none."], "caution": "Some of these results are doubtful; see the notes after them.", "structure": {"cell": {"a": 4.842, "b": 7.149, "c": 7.947, "alpha": 89.17, "beta": 88.82, "gamma": 73.11}, "sites": [["Ca", "1a", -0.0103, -0.0062, 0.0139], ["Fe", "1a", 0.012, 0.0052, 0.5646], ["V", "1a", 0.5688, 0.4749, 0.0732], ["P", "1a", 0.025, 0.6168, 0.8318], ["P", "1a", 0.1817, 0.2548, 0.2743], ["P", "1a", 0.4067, 0.2294, 0.7636], ["P", "1a", 0.5721, 0.8573, 0.3305], ["O", "1a", 0.0679, 0.2372, 0.4486], ["O", "1a", 0.1903, 0.6453, 0.9895], ["O", "1a", 0.1914, 0.1093, 0.7774], ["O", "1a", 0.235, 0.4529, 0.7198], ["O", "1a", 0.3642, 0.0345, 0.2143], ["O", "1a", 0.3749, 0.3855, 0.2626], ["O", "1a", 0.4009, 0.8448, 0.4887], ["O", "1a", 0.5454, 0.231, 0.9355], ["O", "1a", 0.6236, 0.1678, 0.6238], ["O", "1a", 0.6334, 0.6902, 0.2104], ["O", "1a", 0.7598, 0.5554, 0.8751], ["O", "1a", 0.8453, 0.9192, 0.3553], ["O", "1a", 0.9497, 0.293, 0.1392], ["O", "1a", 0.9527, 0.8107, 0.738]], "relaxed_in": "r²SCAN+U (U = 2.5 eV on Fe and 1 eV on V)", "starting_structure": "a calculated one from the Alexandria database"}, "values": {"curie_temperature_K": 5.4, "mean_field_temperature_K": 13, "curie_weiss_temperature_K": -10, "model_keeps_the_order": true, "magnon_bandwidth_meV": null, "mean_spins_with_what_they_induce_μB": {"Fe": 5.0, "V": 2.0}, "chief_couplings": [{"pair": "Fe–Fe", "distance_Å": 4.84, "neighbours": 2, "spins": "parallel", "J_meV": -0.26}, {"pair": "Fe–Fe", "distance_Å": 7.15, "neighbours": 2, "spins": "parallel", "J_meV": -0.01}, {"pair": "Fe–Fe", "distance_Å": 7.38, "neighbours": 2, "spins": "parallel", "J_meV": -0.02}, {"pair": "V–V", "distance_Å": 4.84, "neighbours": 2, "spins": "parallel", "J_meV": 0.28}, {"pair": "V–V", "distance_Å": 7.38, "neighbours": 2, "spins": "parallel", "J_meV": 0.01}, {"pair": "V–V", "distance_Å": 7.95, "neighbours": 2, "spins": "parallel", "J_meV": -0.01}, {"pair": "Fe–V", "distance_Å": 5.19, "neighbours": 1, "spins": "opposed", "J_meV": -0.45}, {"pair": "Fe–V", "distance_Å": 5.3, "neighbours": 1, "spins": "opposed", "J_meV": -0.44}, {"pair": "Fe–V", "distance_Å": 5.56, "neighbours": 1, "spins": "opposed", "J_meV": -1.58}, {"pair": "Fe–V", "distance_Å": 5.66, "neighbours": 1, "spins": "opposed", "J_meV": 0.13}, {"pair": "Fe–V", "distance_Å": 6.18, "neighbours": 1, "spins": "opposed", "J_meV": 0.6}, {"pair": "Fe–V", "distance_Å": 6.26, "neighbours": 1, "spins": "opposed", "J_meV": -0.36}, {"pair": "Fe–V", "distance_Å": 6.3, "neighbours": 1, "spins": "opposed", "J_meV": -0.58}, {"pair": "Fe–V", "distance_Å": 6.4, "neighbours": 1, "spins": "opposed", "J_meV": -0.55}]}, "ground_state": {"method": "r²SCAN+U", "program": "dft", "energy_above_hull_meV_per_atom": 18, "magnetic_order": "ferrimagnetic", "kind_of_order_is_decided_in_this_method": false}, "notes_on_the_results": {"notes": ["Some of its fitted couplings may be false, so none of these values can be relied on.", "They are fitted to E = −Σ J e·e over pairs of unit vectors, so a positive J favours parallel spins. There are 16 couplings, out to 7.9 Å, which take in those of longer bonds. Of the couplings, 2 are too small to tell from none, and taken as none. The fit has no separate term for one bond within that reach. The fit misses the energies by 0.01 meV per spin, where those energies span 3.2 meV per spin.", "All of one atom's couplings add up to: Fe +2.65, V +3.79 meV. In such a sum each counts as positive where it favours this order. In the model, parallel spins lie 3.2 meV per spin above this order, with the structure held.", "Cooled in UppASD, the model ends in a spiral or canted state, 0.01 meV per spin below this order. That gain is only 0.7% of the cooled state's energy. In that state the Fe–V pairs at 5.19 Å that are opposed in this order have a mean cosine of −0.77, and the Fe–V pairs at 6.18 Å that are opposed in this order have a mean cosine of −0.60. That is so near to this order that it counts as the same.", "Since this order isn't stable in the model, it has no magnons.", "The fit has strong couplings of opposite signs at about 6.2 Å. They may stand in for a longer bond that it lacks, in which case its ordering temperature and magnons may be far off.", "With the same couplings, quantum spins that all had one S would have mean-field and Curie–Weiss temperatures (S + 1)/S times as large as these classical ones. But the model's moments differ in size, and if the real spins do too, no such factor holds.", "The remaining notes are on the crystal's structure and ground state.", "The magnetic order is undecided, since the lowest states are too close to rank with confidence."]}, "run_times": {"this_property": ["r²SCAN+U single point, 27 runs (spin-polarised): from 20 s (21 atoms, 45 k-points) to 90 s (42 atoms, 20 k-points) on 16 vCPUs (AMD EPYC), summing to 18 min.", "UppASD, classical Heisenberg Monte Carlo temperature scan with the model's ground state (2 spins and 14 couplings per cell, supercells of some thousands of spins): 4.5 min on 16 vCPUs (Intel Xeon).", "Together these used 6.1 vCPU-hours."]}}